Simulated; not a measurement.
{"formula": "ScNbO4", "space_group": "C2/c", "property": "electronic permittivity and Born charges", "method": {"name": "HSE06 perturbation theory, with the ions held, on the structure from r²SCAN", "program": "dft", "known_error": "In our tests of HSE06 on 19 crystals without moments, the electronic permittivity was typically 2% from the measured one, and at worst 35% too low."}, "notes": ["The indices and the reflectance, at normal incidence, hold well below the gap and above the vibrations, and the polarisability is by Clausius and Mossotti's relation. A single permittivity is a mean over directions, and the single index and the reflectance follow from the mean electronic permittivity. The principal indices are listed lowest first, and the birefringence is their spread.", "Tensors have x along a and y in the plane of a and b, and a Born tensor is that of the atom at its site's listed position, with a row for each direction of the field. An element's sites are numbered in the structure's order.", "The structure's stability wasn't tested in HSE06.", "The remaining notes are on the crystal's structure and ground state.", "In a wide-gap oxide of Ti, V, Nb, Ta, Mo or W, the gap in r²SCAN is typically 0 to 15% below the measured edge of absorption, by our tests."], "values": {"electronic_permittivity": 4.77, "refractive_index": 2.18, "principal_refractive_indices": [2.116, 2.176, 2.259], "birefringence": 0.143, "reflectance_below_the_gap": 0.138, "electronic_polarisability_Å3_per_formula_unit": 8.75, "electronic_permittivity_tensor": [[4.98, 0, -0.17], [0, 4.48, 0], [-0.17, 0, 4.86]], "born_charges_e": [{"site": "Sc", "mean": 4.29, "tensor": [[4.61, 0, -0.11], [0, 3.79, 0], [0.32, 0, 4.47]]}, {"site": "Nb", "mean": 5.9, "tensor": [[6.24, 0, -0.41], [0, 5.5, 0], [-0.92, 0, 5.96]]}, {"site": "O1", "mean": -2.56, "tensor": [[-3.61, 0.91, 0.25], [0.91, -2.45, -0.39], [0.3, -0.24, -1.62]]}, {"site": "O2", "mean": -2.54, "tensor": [[-1.82, 0.19, 0.01], [0.05, -2.2, -0.62], [0, -0.62, -3.59]]}]}, "structure": {"cell": {"a": 6.861, "b": 10.555, "c": 4.954, "beta": 132.81}, "sites": [["Sc", "4e", 0, 0.1283, 0.25], ["Nb", "4e", 0, 0.6125, 0.25], ["O", "8f", 0.1824, 0.2865, 0.6753], ["O", "8f", 0.2463, 0.0332, 0.7766]], "relaxed_in": "r²SCAN", "starting_structure": "a calculated one from the Open Quantum Materials Database"}, "ground_state": {"method": "r²SCAN", "program": "dft", "energy_above_hull_meV_per_atom": 29, "magnetic_order": "none"}, "notes_on_the_results": {"notes": ["The remaining notes are on the crystal's structure and ground state.", "The crystal lies 29 meV per atom above another structure of this formula, one from the Materials Project in space group P2/c."]}, "run_times": {"this_property": ["HSE06 single point (12 atoms, 3×3×3 k-mesh): 9 s on 16 vCPUs (AMD EPYC).", "HSE06 DFPT permittivity and Born charges with their ground state (12 atoms, 3×3×3 k-mesh, further k-points of its own for the field's response): 29 s on 16 vCPUs (AMD EPYC).", "Together these used 10 vCPU-minutes."]}}